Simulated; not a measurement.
{"formula": "Hf4MoZn3", "space_group": "P4/mmm", "property": "plasma frequency and Fermi velocity", "method": {"name": "r²SCAN", "program": "The DFT code and BoltzTraP2 26.3.1", "known_error": "In our tests on 28 metals, its plasma frequencies missed the measured ones by 13% in the median and were mostly too high, most of all in the magnets Fe and FeSn, at 1.7 and 2.6 times the measured."}, "notes": ["BoltzTraP2 interpolated the bands from 360 irreducible k-points. The sums over the Fermi surface are at 300 K, without spin–orbit coupling. The plasma frequency is Drude's, unscreened. All electrons are taken to have one mean free path λ, which isn't calculated. Correlations that make electrons heavier are left out."], "structure": {"cell": {"a": 3.337, "c": 12.901}, "sites": [["Hf", "2g", 0, 0, 0.1207], ["Hf", "2g", 0, 0, 0.3748], ["Mo", "1c", 0.5, 0.5, 0], ["Zn", "1d", 0.5, 0.5, 0.5], ["Zn", "2h", 0.5, 0.5, 0.2503]], "relaxed_in": "r²SCAN", "starting_structure": "a calculated one from the Alexandria database"}, "values": {"plasma_frequency_eV": 3.53, "rms_fermi_velocity_1e5_m_per_s": 4.11, "resistivity_times_mean_free_path_1e-16_ohm_m2": 17.2, "lowest_plasma_frequency_eV": 2.53, "highest_plasma_frequency_eV": 3.94, "resistivity_times_mean_free_path_along_best_axis_1e-16_ohm_m2": 14.3, "resistivity_times_mean_free_path_along_worst_axis_1e-16_ohm_m2": 29.3}, "ground_state": {"method": "r²SCAN", "program": "dft", "energy_above_hull_meV_per_atom": 11, "magnetic_order": "none"}, "notes_on_the_results": {"notes": ["The plasma frequency is 3.94 eV in the ab plane and 2.53 along c, with a root mean square of 3.53. On their own k-mesh, these sums have 0.51 states per eV and atom at the Fermi level.", "The resistivity times λ is 14.3 × 10⁻¹⁶ Ω m² in the ab plane and 29.3 along c, with a harmonic mean of 17.2."]}, "run_times": {"this_property": ["r²SCAN single point with band energies, 2 runs (8 atoms, 288 k-points): 13 s (bands at 70 k-points) and 22 s (bands at 156 k-points) on 4 vCPUs (AMD EPYC).", "r²SCAN single point with band energies, 3 runs (8 atoms, 288 k-points): from 13 s (bands at 320 k-points) to 18 s (bands at 360 k-points) on 16 vCPUs (AMD EPYC), summing to 44 s.", "BoltzTraP2, band interpolation and Boltzmann transport, 3 runs (8 atoms, 6 bands): from 4 s (70 irreducible k-points) to 5 s (360 irreducible k-points) on 4 vCPUs (AMD EPYC), summing to 13 s.", "Together these used 15 vCPU-minutes."]}}